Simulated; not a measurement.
{"formula": "Ni3Zn2Si", "space_group": "Cmmm", "property": "electric field gradients and quadrupole couplings", "method": {"name": "r²SCAN", "program": "our DFT code", "known_error": "In our tests on 74 crystals, 83 quadrupole couplings of various elements lay typically 10% from the measured ones, and within 25% four times in five, though small ones can be far off."}, "notes": ["The gradients are for atoms at rest. Vzz is the tensor's principal value of largest size. A coupling is the size of eQVzz/h, for the isotope's tabulated quadrupole moment Q (Stone, IAEA, INDC(NDS)-0833, 2021). A site's number counts its element's sites in the structure's order."], "caution": "Some of these results are doubtful; see the notes after them.", "values": {"sites": {"Ni1": {"Vzz_1e21_V_per_m2": 1.52, "asymmetry": 0.91, "isotope": "61Ni", "quadrupole_coupling_size_MHz": 5.96, "highest_NQR_line_MHz": 3.37}, "Ni2": {"Vzz_1e21_V_per_m2": -1.33, "asymmetry": 0.27, "isotope": "61Ni", "quadrupole_coupling_size_MHz": 5.22, "highest_NQR_line_MHz": 2.64}, "Zn1": {"Vzz_1e21_V_per_m2": 2.26, "asymmetry": 0.09, "Vzz_axis": "along b", "isotope": "67Zn", "quadrupole_coupling_size_MHz": 6.68, "highest_NQR_line_MHz": 2.0}, "Zn2": {"Vzz_1e21_V_per_m2": -1.04, "asymmetry": 0.16, "Vzz_axis": "along c", "isotope": "67Zn", "quadrupole_coupling_size_MHz": 3.07, "highest_NQR_line_MHz": 0.918}, "Zn3": {"Vzz_1e21_V_per_m2": -0.98, "asymmetry": 0.45, "Vzz_axis": "along b", "isotope": "67Zn", "quadrupole_coupling_size_MHz": 2.89, "highest_NQR_line_MHz": 0.837}, "Si": {"Vzz_1e21_V_per_m2": -0.37, "asymmetry": 0.49}}}, "structure": {"cell": {"a": 3.906, "b": 11.752, "c": 5.935}, "sites": [["Ni", "4k", 0, 0, 0.2605], ["Ni", "8n", 0, 0.3259, 0.2763], ["Zn", "2b", 0.5, 0, 0], ["Zn", "2c", 0.5, 0, 0.5], ["Zn", "4i", 0, 0.1665, 0], ["Si", "4j", 0, 0.1604, 0.5]], "relaxed_in": "r²SCAN", "starting_structure": "a calculated one from the Alexandria database"}, "ground_state": {"method": "r²SCAN", "program": "our DFT code", "energy_above_hull_meV_per_atom": 18, "magnetic_order": "none"}, "notes_on_the_results": {"notes": ["The gradient at Ni1 and Ni2 is less sure than the known error says. In our repeats of gradients over 0.3 × 10²¹ V/m² that passed our other checks, our DFT code's and VASP's sizes differed by over a quarter at 17 of 48 sites of Ni and 12 of 44 of Ir, against 4% of all others.", "At Ni1, Ni2 and Si, a coarser mesh of k-points may change the gradient by up to a quarter, or by 0.04 × 10²¹ V/m² where it is small.", "Where the asymmetry is near 1, Vzz's sign and axis say little."]}, "run_times": {"this_property": ["Our DFT code, r²SCAN single point with electric field gradients (12 atoms, 1,344 k-points): 21 s on 16 vCPUs (AMD EPYC).", "Our DFT code, r²SCAN single point with electric field gradients (12 atoms, 648 k-points): 42 s on 4 vCPUs (AMD EPYC).", "Together these used 8.4 vCPU-minutes."]}}